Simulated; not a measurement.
{"formula": "Rb2NaHoF6", "space_group": "I4/m", "property": "orbital make-up of the electronic states", "method": {"name": "r²SCAN, with Löwdin's projections of the states", "program": "our DFT code", "known_error": "In our tests on 61 crystals, our DFT code and VASP agreed within 0.05 eV on a centre and 1 point on a share nine times in ten, but another choice of orbitals often changes a share by 10 to 60% of itself, and typically moves a centre by 0.1 eV, or by 0.3 for an early metal's d and 0.7 for a metal's p."}, "notes": ["Our DFT code projects the states on free atoms' orbitals, made orthogonal by Löwdin's method, and our own script averages over energy, so counts and shares are approximate.", "A shell's centre is the mean energy of the middle 80% of its filled states, over all its element's atoms, and its marks are the means around their 10% and 90% points. Its count includes its share of the bonds, so a formally empty shell has one too.", "What a shell has below the lowest energy that is counted, as in the 2s bands of N, O and F, is left out, so its count can be short.", "Energies are from the valence-band top, and states are counted down to −12 eV, or −17 for Rb 4p. A shell may have gaps between its marks, so its centre is a mean and needn't be a level. Weight in a distant band can pull a mark far out, and the centre too.", "The shares of the highest filled and the lowest empty state are means over any states that are degenerate with them. Those within 0.3 eV can differ, since a flatter band nearby can outweigh that state.", "The d shell of Ho is wide enough to take in part of the neighbours' states, so its weight in the filled states can be too high.", "These states are calculated without spin–orbit coupling, which would split Rb 4p.", "The remaining notes are on the crystal's structure and ground state.", "Ho is calculated as trivalent, with its 4f electrons held in the core, so their moment and levels are left out. Its PAW file is pslibrary's, regenerated with an added f projector that was set by agreement with VASP.", "The gap in r²SCAN is usually too narrow, but the 4f levels that are left out, above all Pr's and Tb's, can really lie inside a wide gap, and make the real one narrower still."], "caution": "Some of these results are doubtful; see the notes after them.", "structure": {"cell": {"a": 6.21, "c": 8.842}, "sites": [["Rb", "4d", 0, 0.5, 0.25], ["Na", "2a", 0, 0, 0], ["Ho", "2b", 0, 0, 0.5], ["F", "4e", 0, 0, 0.2569], ["F", "8h", 0.2311, 0.2824, 0]], "relaxed_in": "r²SCAN", "starting_structure": "a calculated one from the Materials Project"}, "values": {"filled_shells": {"Rb 4p": {"electrons_per_atom": 6.0, "centre_eV": -6.8, "lower_mark_eV": -6.9, "upper_mark_eV": -6.7}, "Ho 5d": {"electrons_per_atom": 1.1, "centre_eV": -1.32, "lower_mark_eV": -2.9, "upper_mark_eV": -1.0}, "F 2p": {"electrons_per_atom": 5.7, "centre_eV": -0.67, "lower_mark_eV": -1.5, "upper_mark_eV": -0.1}}, "shares_within_0.3_eV_of_the_valence_band_top_percent": {"F 2p": 99, "the rest": 1}, "shares_within_0.3_eV_of_the_conduction_band_bottom_percent": {"F 2p": 1, "the rest": 99}, "shares_of_the_highest_filled_state_percent": {"F 2p": 99, "the rest": 1}, "shares_of_the_lowest_empty_state_percent": {"the rest": 100}}, "ground_state": {"method": "r²SCAN", "program": "our DFT code", "energy_above_hull_meV_per_atom": 0, "magnetic_order_without_4f_moments": "none"}, "notes_on_the_results": {"notes": ["The highest energy at which Rb 4p holds most of the states is −6.66 eV, and the next band begins 4.70 eV above that.", "The rest of the states lies in shells that aren't named, such as most elements' outer s, or in no orbital, as between the atoms. At the conduction-band bottom it is so large that the named shells are a poor description. Most metals' empty p shells aren't projected on, so their neighbours' counts and shares take in part of that weight."]}, "run_times": {"this_property": ["Our DFT code, r²SCAN single point with density of states (10 atoms, 6×6×6 k-mesh, 13×13×13 k-mesh for the density of states): 16 s on 16 vCPUs (AMD EPYC)."]}}